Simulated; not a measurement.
{"formula": "Pd4Pt4Te", "space_group": "I4/mmm", "property": "electric field gradients and quadrupole couplings", "method": {"name": "r²SCAN", "program": "our DFT code", "known_error": "These runs use's own PAW data, which differ from the ground state's."}, "notes": ["The gradients are for atoms at rest. Vzz is the tensor's principal value of largest size. A coupling is the size of eQVzz/h, for the isotope's tabulated quadrupole moment Q (Stone, IAEA, INDC(NDS)-0833, 2021).", "Spin–orbit coupling is left out, which can move the gradients at and beside Pt and Te. In our tests it moved some heavy elements' by next to nothing, and Bi's in Bi₂Se₃ by over half.", "We haven't compared a gradient at Pt with measurement, so the known error doesn't cover it."], "caution": "Some of these results are doubtful; see the notes after them.", "values": {"sites": {"Pd": {"Vzz_1e21_V_per_m2": -3.8, "asymmetry": 0.23, "isotope": "105Pd", "quadrupole_coupling_size_MHz": 60.7, "highest_NQR_line_MHz": 18.0}, "Pt": {"Vzz_1e21_V_per_m2": 9.37, "asymmetry": 0.31, "Vzz_axis": "at right angles to c (along its bonds to Pt and Te)"}, "Te": {"Vzz_1e21_V_per_m2": -2.72, "asymmetry": 0.0}}}, "structure": {"cell": {"a": 8.432, "c": 3.975}, "sites": [["Pd", "8h", 0.3325, 0.3325, 0], ["Pt", "8i", 0.3353, 0, 0], ["Te", "2a", 0, 0, 0]], "relaxed_in": "r²SCAN", "starting_structure": "a calculated one from the Alexandria database"}, "ground_state": {"method": "r²SCAN", "program": "our DFT code", "energy_above_hull_meV_per_atom": 48, "magnetic_order": "none"}, "notes_on_the_results": {"notes": ["By Löwdin's projections in our DFT code, Pt's d orbitals hold 9.03 electrons, and dxy + dx²−y² − (dxz + dyz)/2 − dz² is +0.04, with z along the axis of Vzz. These counts move charge from anions to cations, so they compare only between sites with like neighbours, and to about 0.03 electron. A positive imbalance makes Vzz more positive, but uneven p orbitals, which aren't counted, often outweigh it.", "The gradient at Pd and Pt is what is left of large parts that cancel. In our repeats of gradients over 0.3 × 10²¹ V/m² that passed our other checks, our DFT code's and VASP's sizes differed by over a quarter at 3 of 36 sites of Pd.", "At Pd and Te, a coarser mesh of k-points may change the gradient by up to a quarter, or by 0.04 × 10²¹ V/m² where it is small."]}, "run_times": {"this_property": ["Our DFT code, r²SCAN single point with electric field gradients (9 atoms, 3,000 k-points): 2.5 min on 4 vCPUs (Intel Xeon).", "Our DFT code, r²SCAN single point with electric field gradients on a coarser k-mesh as a check (9 atoms, 1,280 k-points): 53 s on 4 vCPUs (Intel Xeon).", "Our DFT code, r²SCAN single point (9 atoms, 648 k-points): 25 s on 4 vCPUs (AMD EPYC).", "Together these used 15 vCPU-minutes."]}}